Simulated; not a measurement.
{"formula": "Ba12Ir2Au5", "space_group": "C2/m", "property": "relaxed structure and formation energy", "method": {"name": "r²SCAN", "program": "our DFT code", "known_error": "On alloys and other crystals with few anions or none in our tests, it missed measured formation enthalpies by 0.05 eV per atom and volumes by 1.5% on average. Its competing phases and elements may have used any of our builds. Put on one zero, their energies agreed within 0.13 meV per atom in nine of ten, but about one magnetic run in fifty ended in another state."}, "notes": ["A learned potential took the relaxation's first steps, and DFT finished it. No distortion of lower symmetry was looked for, except any that an order of spins or orbitals brings, so the crystal may be unstable against one.", "The values with spin–orbit coupling rest on a further run, with no atom moved. All the others leave it out. In our tests on six compounds, our DFT code and VASP differed by 0.01 eV per atom on average in the coupling's effect on the formation energy.", "The hull is built from a list of measured and predicted phases of these elements, in the same method. Most of those were relaxed by a learned potential and then loosely by DFT, which in a few left the potential's cell as it was.", "In our tests the cohesive energies of 22 transition metals missed by 0.4 eV per atom on average, and a compound carries its elements' errors in proportion.", "The states at the Fermi level are averaged over about 0.1 eV.", "A label such as Ba1 counts that element's sites, in the structure's order.", "The formation energy is relative to bcc Ba, fcc Ir and fcc Au.", "Our list of phases has no other structure of this formula, so none was compared."], "structure": {"cell": {"a": 18.43, "b": 8.702, "c": 10.436, "beta": 106.33}, "sites": [["Ba", "4i", 0.0062, 0, 0.8101], ["Ba", "4i", 0.4994, 0, 0.2103], ["Ba", "8j", 0.1508, 0.2474, 0.5688], ["Ba", "8j", 0.1679, 0.2637, 0.0916], ["Ir", "4g", 0, 0.2588, 0], ["Au", "2c", 0, 0, 0.5], ["Au", "4i", 0.3015, 0, 0.6399], ["Au", "4i", 0.3105, 0, 0.1658]], "relaxed_in": "r²SCAN", "before_relaxation": {"source": "a calculated one from the Alexandria database", "space_group": "C2/m", "cell": {"a": 18.693, "b": 8.785, "c": 10.509, "beta": 106.25}, "sites": [["Ba", "4i", 0.0067, 0, 0.8107], ["Ba", "4i", 0.4993, 0, 0.2148], ["Ba", "8j", 0.1496, 0.2467, 0.5672], ["Ba", "8j", 0.1678, 0.2639, 0.0928], ["Ir", "4g", 0, 0.2628, 0], ["Au", "2c", 0, 0, 0.5], ["Au", "4i", 0.2998, 0, 0.6382], ["Au", "4i", 0.3102, 0, 0.1664]]}}, "values": {"formation_energy_eV_per_atom": -0.506, "energy_above_hull_meV_per_atom": 22, "cohesive_energy_eV_per_atom": 3.44, "band_gap_eV": 0.0, "states_at_fermi_level_per_eV_per_atom": 0.61, "unenhanced_sommerfeld_coefficient_mJ_per_K2_per_mol_of_atoms": 1.44, "density_g_per_cm3": 6.24, "volume_Å3_per_atom": 42.27, "magnetic_order": "none", "formation_energy_with_spin_orbit_eV_per_atom": -0.488, "band_gap_with_spin_orbit_eV": 0.0, "states_at_fermi_level_with_spin_orbit_per_eV_per_atom": 0.62, "dimensions_of_bonding": 3, "is_polar": false, "nearest_neighbours_Å": {"Ba–Ir": 2.97, "Ba–Au": 3.21}, "neighbours": {"Ba1": "2 Ir at 3.02 Å and 1 Au at 3.21 Å", "Ba2": "2 Ir at 3.04 Å (87° apart) and 2 Au at 3.38 and 3.56 Å", "Ba3": "4 Au (1 at 3.38, 2 at 3.43 and 1 at 3.45 Å) and 1 Ba at 4.13 Å", "Ba4": "1 Ir at 2.97 Å, 3 Au (1 at 3.39, 1 at 3.41 and 1 at 3.49 Å) and 7 Ba at 4.02 to 4.30 Å", "Ir": "6 Ba (2 at 2.97, 2 at 3.02 and 2 at 3.04 Å) [octahedron, angles 84 to 93°]", "Au1": "6 Ba (2 at 3.21 and 4 at 3.43 Å) [octahedron, angles 78 to 102°]", "Au2 and Au3": "7 Ba at 3.38 to 3.56 Å"}, "lowest_mixture_of_other_formulas": [{"formula": "Ba8IrAu3", "space_group": "C222", "share_of_atoms": 0.772, "formation_energy_eV_per_atom": -0.504, "structure_is_from": "Alexandria"}, {"formula": "BaAu", "space_group": "Pnma", "share_of_atoms": 0.14, "formation_energy_eV_per_atom": -0.789, "structure_is_from": "the Materials Project"}, {"formula": "Ba8Ir7", "space_group": "P-6m2", "share_of_atoms": 0.088, "formation_energy_eV_per_atom": -0.312, "structure_is_from": "our own calculations"}], "energy_above_that_mixture_meV_per_atom": 22}, "notes_on_the_results": {"notes": ["The relaxed crystal is itself among the listed phases, one from Alexandria.", "No lower state came from starting with parallel spins."]}, "run_times": {"relaxation_and_ground_state": ["The learned potential PET-MAD, first guess at the structure, which DFT may not use (19 atoms): 11 s on 4 vCPUs (AMD EPYC).", "Our DFT code, r²SCAN single point (19 atoms, 15 k-points, spin-polarised): 6.0 min on 4 vCPUs (Intel Xeon).", "Our DFT code, r²SCAN single point, 3 runs (19 atoms, 48 k-points, light settings): from 7 s to 26 s (spin-polarised) on 16 vCPUs, summing to 56 s.", "Our DFT code, r²SCAN relaxation, 2 runs (19 atoms): 30 s (50 k-points, 5 steps) and 36 s (120 k-points, 2 steps) on 16 vCPUs (Intel Xeon).", "Our DFT code, r²SCAN single point with band energies (19 atoms, 72 k-points, bands at 106 k-points): 2.0 min on 16 vCPUs (Intel Xeon).", "Our DFT code, r²SCAN single point with density of states (19 atoms, 30 k-points, 240-point k-mesh for the density of states): 39 s on 16 vCPUs (Intel Xeon).", "Our DFT code, r²SCAN+SOC single point with density of states (19 atoms, 30 k-points, 240-point k-mesh for the density of states): 2.3 min on 16 vCPUs (Intel Xeon).", "Together these used 2.3 vCPU-hours."]}}